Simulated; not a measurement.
{"formula": "CrVSe3", "space_group": "P2_1/m", "property": "electric field gradients and quadrupole couplings", "method": {"name": "r²SCAN", "program": "dft", "known_error": "In our tests on 74 crystals, none a known magnet or with a U, 83 quadrupole couplings lay typically 10% from the measured ones, but small ones can be far off, and in four salts with nearly degenerate d orbitals Fe's Mössbauer splittings were mostly 1.6 to 3 times too large."}, "notes": ["The gradients are for atoms at rest. Vzz is the tensor's principal value of largest size. A coupling is the size of eQVzz/h, for the isotope's tabulated quadrupole moment Q (Stone, IAEA, INDC(NDS)-0833, 2021). A site's number counts its element's sites in the structure's order.", "The gradients are those of the magnetic state, whose order, uneven filling of the orbitals or slight distortion can give a site a gradient or an asymmetry that the structure's symmetry forbids. Where it makes a site's atoms differ, the largest is given. An NQR line leaves out the hyperfine field of that order, which would split it.", "The remaining notes are on the crystal's structure and ground state.", "r²SCAN can choose the wrong magnetic order, or give one to a crystal that really has none."], "caution": "Some of these results are doubtful; see the notes after them.", "structure": {"cell": {"a": 6.422, "b": 3.653, "c": 8.931, "beta": 104.84}, "sites": [["Cr", "2e", 0.2342, 0.25, 0.4903], ["V", "2e", 0.3846, 0.25, 0.8588], ["Se", "2e", 0.5325, 0.25, 0.3399], ["Se", "2e", 0.7563, 0.25, 1.0027], ["Se", "2e", 0.9845, 0.25, 0.6647]], "relaxed_in": "r²SCAN", "starting_structure": "a calculated one from the Alexandria database"}, "values": {"sites": {"Cr": {"Vzz_1e21_V_per_m2": -0.4, "asymmetry": 0.4, "isotope": "53Cr", "quadrupole_coupling_size_MHz": 1.44, "highest_NQR_line_MHz": 0.739}, "V": {"Vzz_1e21_V_per_m2": 2.82, "asymmetry": 0.58, "Vzz_axis": "at 29° to its shortest bond (to Se)", "isotope": "51V", "quadrupole_coupling_size_MHz": 3.55, "highest_NQR_line_MHz": 0.734}, "Se1": {"Vzz_1e21_V_per_m2": -2.79, "asymmetry": 0.84}, "Se2": {"Vzz_1e21_V_per_m2": -7.58, "asymmetry": 0.09}, "Se3": {"Vzz_1e21_V_per_m2": 4.12, "asymmetry": 0.36}}}, "ground_state": {"method": "r²SCAN", "program": "dft", "energy_above_hull_meV_per_atom": 17, "magnetic_order": "antiferromagnetic"}, "notes_on_the_results": {"notes": ["By Löwdin's projections, V's d orbitals hold 3.75 electrons, and dxy + dx²−y² − (dxz + dyz)/2 − dz² is +0.19, with z along the axis of Vzz. These counts move charge from anions to cations, so they compare only between sites with like neighbours, and to about 0.03 electron. A positive imbalance makes Vzz more positive, but uneven p orbitals, which aren't counted, often outweigh it.", "Where the asymmetry is near 1, Vzz's sign and axis say little.", "The remaining notes are on the crystal's structure and ground state.", "Without a U, the gap in r²SCAN of a compound with moments on an open d shell can be several times too narrow."]}, "run_times": {"this_property": ["r²SCAN single point with electric field gradients (20 atoms, 216 k-points, spin-polarised): 2.2 min on 16 vCPUs (AMD EPYC).", "r²SCAN single point (20 atoms, 216 k-points, spin-polarised): 2.4 min on 16 vCPUs (AMD EPYC).", "Together these used 73 vCPU-minutes."]}}